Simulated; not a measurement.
{"formula": "Y4NiMn3O12", "space_group": "P-1", "property": "a calculation that gave no result", "of": {"calculation": "magnetocrystalline anisotropy", "settings": {"functional": "r2SCAN", "self-consistent": false}}, "method": {"name": "magnetocrystalline anisotropy, for the crystal as relaxed in r²SCAN+U (U = 2.4 eV on Ni and 1.7 eV on Mn)", "program": "dft"}, "notes": ["The remaining notes are on the crystal's structure and ground state.", "In our tests on oxides, the gap in r²SCAN with a U missed measured ones by 0.5 eV on average, and was about as often too wide as too narrow.", "r²SCAN+U can choose the wrong magnetic order, or give one to a crystal that really has none."], "structure": {"cell": {"a": 5.24, "b": 5.618, "c": 7.535, "alpha": 89.95, "beta": 90.64, "gamma": 90.61}, "sites": [["Y", "2i", 0.0197, 0.4227, 0.2454], ["Y", "2i", 0.4815, 0.9285, 0.2486], ["Ni", "1a", 0, 0, 0], ["Mn", "1b", 0, 0, 0.5], ["Mn", "1e", 0.5, 0.5, 0], ["Mn", "1h", 0.5, 0.5, 0.5], ["O", "2i", 0.1069, 0.966, 0.7441], ["O", "2i", 0.2038, 0.6857, 0.0519], ["O", "2i", 0.2059, 0.6799, 0.4424], ["O", "2i", 0.3037, 0.1874, 0.4464], ["O", "2i", 0.3188, 0.2084, 0.0573], ["O", "2i", 0.3882, 0.4617, 0.7591]], "relaxed_in": "r²SCAN+U (U = 2.4 eV on Ni and 1.7 eV on Mn)", "starting_structure": "a calculated one from the Materials Project"}, "ground_state": {"method": "r²SCAN+U", "program": "dft", "energy_above_hull_meV_per_atom": 8, "magnetic_order": "ferromagnetic"}, "notes_on_the_results": {"notes": ["The anisotropy is not settled, since the spins' response to spin–orbit coupling comes out unstable. An unstable response may be the method's fault, or the calculated collinear order may be no minimum."]}, "run_times": {"this_calculation": ["r²SCAN single point with force-theorem magnetic anisotropy, stopped by an error, 3 runs (20 atoms, 75 k-points, spin-polarised): 48 s to 2.4 min each on 16 vCPUs (AMD EPYC), summing to 4.2 min."]}}